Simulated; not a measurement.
{"formula": "C12H14N4O4Zn", "space_group": "C2/c", "property": "one free layer's structure and bands, and the energy to peel it off the crystal", "method": {"name": "r²SCAN+rVV10, with HSE06 for the gap that is marked so", "program": "dft", "known_error": "In our tests its exfoliation energies lay within the wide scatter of measurements for three crystals and 35% under the one measurement for a fourth, the gaps of 11 monolayers were on average a fifth narrower than tunnelling spectra give on a substrate (which itself narrows them), and the ionisation energies of three dichalcogenides were within 0.15 eV of the usual values on a substrate, so that with the narrow gaps their affinities came out 0.4 to 0.6 eV too large, while wide-gap BN's ionisation energy was 1.5 eV too small. Those tests were all without HSE06."}, "notes": ["The layer's values leave out spin–orbit coupling.", "The shortest contact between the crystal's layers is O–H.", "The layer was relaxed with about 14 Å of vacuum between its images, keeping its symmetry, and wasn't tested for distortions or unstable vibrations. Its cell is converged to about 0.3% by its stress, with any steps made between relaxations in fixed cells.", "The space group and the ground state are the bulk crystal's, as are the sizes of the errors in the later notes, though their warnings about the method hold for the layer too.", "The remaining notes are on the crystal's structure and ground state.", "The gap in r²SCAN+rVV10 is typically 20 to 30% too narrow, by our tests."], "caution": "Some of these results are doubtful; see the notes after them.", "structure": {"free_layer": {"layer_group_in_its_standard_setting": "p2/b11", "cell": {"a": 9.856, "b": 12.582, "gamma": 90.0}, "columns": ["element", "x", "y", "height_Å"], "atoms": [["Zn", 0.25, 0.5879, 0.0], ["Zn", 0.75, 0.4121, 0.0], ["C", 0.3362, 0.8582, -2.556], ["C", 0.8362, 0.1417, -2.556], ["C", 0.2599, 0.7711, -2.228], ["C", 0.7599, 0.2289, -2.228], ["C", 0.0573, 0.0683, -1.662], ["C", 0.5573, 0.9317, -1.662], ["C", 0.4422, 0.7623, -1.049], ["C", 0.9422, 0.2377, -1.049], ["C", 0.016, 0.9798, -0.701], ["C", 0.516, 0.0202, -0.701], ["C", 0.479, 0.4643, -0.607], ["C", 0.979, 0.5357, -0.607], ["C", 0.021, 0.4643, 0.607], ["C", 0.521, 0.5357, 0.607], ["C", 0.484, 0.9798, 0.701], ["C", 0.984, 0.0202, 0.701], ["C", 0.0578, 0.7623, 1.049], ["C", 0.5578, 0.2377, 1.049], ["C", 0.4427, 0.0683, 1.662], ["C", 0.9427, 0.9317, 1.662], ["C", 0.2401, 0.7711, 2.228], ["C", 0.7401, 0.2289, 2.228], ["C", 0.1638, 0.8582, 2.556], ["C", 0.6638, 0.1417, 2.556], ["O", 0.0692, 0.5959, -1.077], ["O", 0.5692, 0.4041, -1.077], ["O", 0.3593, 0.471, -1.009], ["O", 0.8593, 0.529, -1.009], ["O", 0.1407, 0.471, 1.009], ["O", 0.6407, 0.529, 1.009], ["O", 0.4308, 0.5959, 1.077], ["O", 0.9308, 0.4041, 1.077], ["N", 0.4528, 0.8511, -1.802], ["N", 0.9528, 0.1489, -1.802], ["N", 0.3272, 0.7124, -1.284], ["N", 0.8272, 0.2876, -1.284], ["N", 0.1728, 0.7124, 1.284], ["N", 0.6728, 0.2876, 1.284], ["N", 0.0472, 0.8511, 1.802], ["N", 0.5472, 0.1489, 1.802], ["H", 0.3213, 0.9217, -3.264], ["H", 0.8213, 0.0783, -3.264], ["H", 0.0796, 0.0357, -2.649], ["H", 0.5796, 0.9643, -2.649], ["H", 0.1627, 0.7454, -2.602], ["H", 0.6627, 0.2546, -2.602], ["H", 0.1487, 0.1083, -1.304], ["H", 0.6487, 0.8917, -1.304], ["H", 0.4278, 0.0621, -1.111], ["H", 0.9278, 0.9379, -1.111], ["H", 0.0989, 0.9221, -0.674], ["H", 0.5989, 0.0779, -0.674], ["H", 0.0185, 0.2623, -0.34], ["H", 0.5185, 0.7377, -0.34], ["H", 0.4815, 0.2623, 0.34], ["H", 0.9815, 0.7377, 0.34], ["H", 0.4011, 0.9221, 0.674], ["H", 0.9011, 0.0779, 0.674], ["H", 0.0722, 0.0621, 1.111], ["H", 0.5722, 0.9379, 1.111], ["H", 0.3513, 0.1083, 1.304], ["H", 0.8513, 0.8917, 1.304], ["H", 0.3373, 0.7454, 2.602], ["H", 0.8373, 0.2546, 2.602], ["H", 0.4204, 0.0357, 2.649], ["H", 0.9204, 0.9643, 2.649], ["H", 0.1787, 0.9217, 3.264], ["H", 0.6787, 0.0783, 3.264]], "relaxed_in": "r²SCAN+rVV10"}, "bulk_crystal": {"cell": {"a": 10.841, "b": 13.376, "c": 9.413, "beta": 92.85}, "sites": [["Zn", "4e", 0, 0.1047, 0.25], ["C", "8f", 0.0593, 0.0288, 0.5268], ["C", "8f", 0.0628, 0.4879, 0.4715], ["C", "8f", 0.0851, 0.2606, 0.0464], ["C", "8f", 0.131, 0.42, 0.9217], ["C", "8f", 0.1968, 0.2766, 0.241], ["C", "8f", 0.2199, 0.3585, 0.1591], ["O", "8f", 0.0995, 0.0107, 0.651], ["O", "8f", 0.106, 0.0887, 0.4416], ["N", "8f", 0.1126, 0.2158, 0.1691], ["N", "8f", 0.1484, 0.3467, 0.0355], ["H", "8f", 0.0196, 0.2339, 0.9651], ["H", "8f", 0.0531, 0.4365, 0.3811], ["H", "8f", 0.0783, 0.3824, 0.8353], ["H", "8f", 0.1215, 0.4494, 0.5526], ["H", "8f", 0.2208, 0.4403, 0.8833], ["H", "8f", 0.2207, 0.0779, 0.8209], ["H", "8f", 0.2341, 0.2581, 0.3461]], "relaxed_in": "r²SCAN+rVV10", "starting_structure": "a measured one from the Crystallography Open Database"}}, "values": {"exfoliation_energy_meV_per_Å2": 22.8, "exfoliation_energy_meV_per_atom": 41, "layer_band_gap_eV": 3.61, "layer_gap_is_direct": true, "layer_valence_top_at": "Γ", "layer_conduction_bottom_at": "Γ", "layer_band_gap_hse06_eV": 4.99, "layer_ionisation_energy_eV": 4.92, "layer_electron_affinity_eV": 1.31, "layer_magnetic_order": "none", "layer_thickness_between_outermost_nuclei_Å": 6.53, "layer_strain_when_freed_percent": {"least": -5.9, "greatest": 4.7}, "layer_spacing_in_the_crystal_Å": 5.41, "shortest_contact_between_layers_Å": 2.2}, "ground_state": {"method": "r²SCAN+rVV10", "program": "dft", "energy_above_hull_meV_per_atom": 168, "magnetic_order": "none"}, "notes_on_the_results": {"notes": ["The layer changes its shape when it's freed, with atoms moving by up to 0.6 Å.", "Where the edges lie is less sure than the gap, since other valleys may come close.", "In HSE06, by the DFT code, at the same positions and without spin–orbit coupling, the layer's gap is 4.99 eV, direct or nearly so. The crystal's gap in HSE06 is 4.68 eV.", "The lowest empty level lies so near the vacuum's that it may be a diffuse state, which spreads out from the layer's faces. Its depth, and so the gap and the affinity, can depend much on the functional."]}, "run_times": {"this_property": ["r²SCAN+rVV10 single point, 8 runs (70 atoms): from 12 s (30 k-points) to 24 s (6 k-points, cell with vacuum) on 16 vCPUs (AMD EPYC), summing to 2.2 min.", "r²SCAN+rVV10 relaxation in a fixed cell, 9 runs (70 atoms): from 29 s (6 k-points, cell with vacuum, 5 steps) to 61 s (6 k-points, cell with vacuum, 9 steps) on 16 vCPUs (AMD EPYC), summing to 6.8 min.", "r²SCAN+rVV10 single point with band energies, 2 runs (70 atoms, 6 k-points, cell with vacuum): 34 s (bands at 12 k-points) and 66 s (bands at 34 k-points) on 16 vCPUs (AMD EPYC).", "HSE06 single point with band energies (70 atoms, 4 k-points, bands at 1 k-point, cell with vacuum): 60 s on 32 vCPUs (AMD EPYC).", "HSE06 single point with band energies (70 atoms, 8 k-points, bands at 1 k-point): 24 s on 16 vCPUs (AMD EPYC).", "Together these used 3.5 vCPU-hours."]}}